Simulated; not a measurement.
{"material": "amorphous In₅₄Al₂₅W₁₂Zn₉ oxide", "nominal_atomic_percent": {"Al": 9.49, "In": 20.49, "O": 62.05, "W": 4.55, "Zn": 3.42}, "how_its_cells_were_made": "The learned potential PET-MAD-S 1.6 cooled 6 melts of about 100 atoms (starting temperature 3000 to 3600 K) at 67 to 78 K/ps, with its pressure corrected to DFT's, to 45% of their starting temperature, and then to 300 K in a few ps. VASP, in r²SCAN+rVV10 without spin, then relaxed each glass's atoms and volume at 0 K. Springs kept the hot anions from pairing. So fast a quench leaves more disorder than a real glass has, and the composition may really crystallise or unmix.", "cell": "Number 6 of 6. One cell's values scatter about the glass's.", "atoms_in_the_cell": {"Al": 10, "In": 20, "O": 61, "W": 4, "Zn": 4}, "structure": {"method": "A learned potential's quench, last relaxed in r²SCAN+rVV10 by our DFT code.", "cubic_cell_side_angstrom": 10.809, "positions_angstrom": {"Al": [[10.8, 6.69, 0.78], [3.75, 3.53, 0.14], [7.97, 5.28, 5.42], [3.21, 9.2, 2.03], [6.3, 8.15, 5.76], [9.91, 8.72, 9.66], [0.38, 8.66, 6.9], [2.28, 6.21, 7.24], [5.73, 10.21, 8.3], [4.95, 9.48, 0.02]], "In": [[1.18, 4.21, 9.25], [3.66, 0.52, 5.82], [7.95, 2.63, 3.53], [0.92, 0.93, 8.61], [9.32, 2.86, 6.72], [6.22, 1.53, 0.8], [0.76, 10.75, 3.92], [3.14, 8.12, 5.06], [8.4, 0.88, 9.19], [4.36, 2.52, 3.26], [9.56, 3.43, 0.3], [4.91, 4.99, 5.66], [2.8, 5.72, 2.52], [10.34, 5.01, 3.5], [6.37, 2.01, 6.25], [2.33, 8.61, 9.57], [9.16, 8.32, 3.73], [9.49, 6.06, 8.56], [8.76, 10.42, 6.24], [6.23, 10.13, 3.44]], "O": [[5.04, 8.98, 4.79], [0.84, 6.03, 2.17], [4.82, 10.04, 1.83], [6.17, 8.15, 0.06], [3.01, 7.75, 3.05], [3.43, 8.52, 0.47], [1.92, 3.23, 0.72], [10.7, 2.59, 9.54], [0.68, 5.81, 8.07], [5.97, 8.61, 7.4], [1.9, 10.36, 2.1], [8.2, 4.55, 9.75], [3.95, 6.7, 6.33], [7.59, 2.61, 8.02], [10.58, 5.27, 10.55], [7.36, 8.52, 2.37], [0.46, 3.48, 7.01], [4.97, 0.84, 7.4], [1.4, 4.37, 4.31], [1.48, 7.49, 6.23], [5.35, 1.03, 4.51], [3.12, 3.61, 9.33], [4.02, 5.04, 0.98], [9.19, 3.93, 4.91], [3.48, 2.62, 5.26], [4.31, 4.76, 3.62], [9.23, 3.77, 2.27], [4.15, 2.03, 1.03], [6.03, 5.86, 8.72], [6.69, 3.85, 5.04], [2.3, 1.63, 7.2], [9.45, 10.24, 10.32], [7.07, 5.83, 1.34], [8.21, 1.46, 5.35], [0.48, 8.0, 10.51], [9.41, 7.29, 1.71], [7.37, 10.68, 7.74], [5.67, 3.43, 10.13], [0.69, 1.78, 4.98], [4.29, 9.44, 9.11], [8.21, 1.85, 0.16], [2.04, 0.6, 10.43], [6.59, 6.44, 5.48], [3.01, 6.84, 8.74], [6.08, 10.8, 10.13], [2.42, 1.8, 2.96], [7.48, 0.7, 2.43], [9.88, 0.91, 7.57], [9.92, 10.04, 2.92], [2.71, 4.53, 6.67], [7.61, 9.15, 5.0], [10.44, 9.44, 5.5], [9.15, 6.42, 4.51], [6.23, 3.06, 2.35], [1.13, 9.66, 8.19], [9.82, 8.16, 7.95], [8.65, 7.46, 10.12], [5.4, 3.69, 7.34], [8.33, 5.0, 7.19], [2.34, 10.04, 5.07], [0.01, 1.47, 1.5]], "W": [[7.6, 7.45, 0.9], [6.66, 4.22, 8.84], [1.68, 3.17, 5.67], [1.77, 1.46, 1.24]], "Zn": [[4.8, 7.35, 8.26], [5.63, 4.87, 2.06], [3.84, 2.62, 7.92], [9.18, 0.17, 1.38]]}}, "density": {"method": "The volume that VASP's r²SCAN+rVV10 gave after the learned potential's quench.", "known_error": "It was 4% from the measured density (root mean square) in 45 oxide glasses and dense films.", "g_per_cm3": 5.97}, "thermal_conductivity": {"method": "Calculated by the harmonic theory of Allen and Feldman, in r²SCAN+rVV10 without spin, by our plane-wave PAW DFT code. That relaxed the cell's atoms again at its volume, to 0.003 eV/Å, and found its force constants by perturbation theory, at 500 eV and Γ. They were interpolated to 4×4×4 wavevectors, with the long-ranged forces of the Born charges. A mode's diffusivity sums its couplings to the others by the heat flux, and we gave that sum's delta function a Gaussian's standard deviation of 1.2 meV, which is four spacings of the lower half of the modes. The modes have Bose–Einstein statistics, and the structure is frozen at every temperature. Anharmonicity, the long free paths of sound waves, any electrons' heat and a film's interfaces are left out.", "known_error": "It usually reads low, and it failed its check on films. For about 55 bulk oxide glasses at room temperature, it gave a median 0.8 of the measured value, and 0.65 to 1.1 for eight in ten. About a quarter of those were measured as diffusivities, which we multiplied by our own heat capacities. For 19 oxide and nitride films the median was 0.8 too, but that range was 0.5 to 1.6, and it predicted the changes between one laboratory's films no better than assuming none. In–Zn and In–Ga–Zn oxides read 0.45 to 0.75, and no oxide of Hf or Zr could be checked. Other temperatures are nearly unchecked, and the cold values can be much lower still, as Si₃N₄'s was at 100 K.", "at_300_k_w_per_m_k": 0.721, "along_x_y_and_z_at_300_k_w_per_m_k": [0.781, 0.688, 0.693], "by_temperature_w_per_m_k": {"100 K": 0.395, "150 K": 0.52, "200 K": 0.61, "250 K": 0.674, "300 K": 0.721, "400 K": 0.78, "500 K": 0.813, "600 K": 0.834}}, "dielectric_response": {"method": "Perturbation theory in r²SCAN+rVV10 by our DFT code, on a shifted 2×2×2 mesh, with the ions' part from the harmonic modes at Γ. One soft mode can dominate that part in a cell.", "known_error": "These weren't themselves checked against measurements. In 356 oxide cells both constants were a median 2% above those of a method in VASP, whose static constant erred by about 25% against measured oxides. That one was 1.6 to 1.8 times too high for five of nine films with much La or Zr, and only 0.4 to 0.6 of the four highest measured constants, those of Nb₂O₅, SrTa₂O₆, LaLuO₃ and a bismuth borate.", "electronic_dielectric_constant": 3.88, "static_dielectric_constant": 15.6, "mean_born_charges_e": {"Al": 2.89, "In": 3.28, "O": -2.06, "W": 5.66, "Zn": 2.21}}, "run_times": ["r²SCAN+rVV10 relaxation, perturbation theory with a field and Allen–Feldman sums in our DFT code (99 atoms): 593 s on 16 vCPUs (AMD EPYC)."]}